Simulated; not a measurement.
{"formula": "SrSn2Se3", "space_group": "Immm", "property": "band gap", "method": {"name": "HSE06, without phonons or spin–orbit coupling, but for the values that name the coupling", "program": "dft"}, "notes": ["HSE06's band edges were sought on its k-mesh, at points where the ground state's bands lie at or near their edges, and where its own levels pointed to a narrower gap. So a place that symmetry doesn't fix is usually taken from those bands, and is only rough.", "The change that spin–orbit coupling makes to the gap is from HSE06 made self-consistent with it.", "Coordinates of k are in the reciprocal axes of the conventional cell."], "structure": {"cell": {"a": 4.309, "b": 6.078, "c": 12.957}, "sites": [["Sr", "2a", 0, 0, 0], ["Sn", "4i", 0, 0, 0.3343], ["Se", "2d", 0.5, 0, 0.5], ["Se", "4j", 0.5, 0, 0.1714]], "relaxed_in": "r²SCAN+rVV10", "starting_structure": "a calculated one from the Alexandria database"}, "values": {"band_gap_eV": 0.92, "gap_type": "indirect", "valence_top_at": "near k = (0, 0.56, 0)", "conduction_bottom_at": "zone-boundary point k = (0.5, 0.5, 0)", "least_direct_gap_eV": 1.1, "least_direct_gap_at": "near k = (0, 0.56, 0.07)", "band_gap_with_spin_orbit_eV": 0.88, "least_direct_gap_with_spin_orbit_eV": 0.94}, "ground_state": {"method": "r²SCAN+rVV10", "program": "dft", "energy_above_hull_meV_per_atom": 56, "band_gap_eV": 0.7, "band_gap_with_spin_orbit_eV": 0.67, "magnetic_order": "none"}, "notes_on_the_results": {"on_the_method": {"known_error": "In our tests on 27 semiconductors to which it gave under 1 eV, HSE06 missed the measured gap by 0.2 eV on average."}}, "run_times": {"this_property": ["HSE06 single point with band energies, 2 runs (6 atoms): 12 s (32 k-points, bands at 2 k-points) and 29 s (135 k-points, bands at 10 k-points) on 16 vCPUs (Intel Xeon).", "HSE06+SOC single point with band energies (6 atoms, 32 k-points, bands at 2 k-points): 48 s on 16 vCPUs (AMD EPYC).", "Together these used 24 vCPU-minutes."]}}